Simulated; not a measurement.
{"formula": "Ba2GdAlSe5", "space_group": "P-1", "property": "electric field gradients and quadrupole couplings", "method": {"name": "r²SCAN+rVV10", "program": "dft", "known_error": "In our tests on 74 crystals, none a known magnet or with a U, 83 quadrupole couplings lay typically 10% from the measured ones, but small ones can be far off, and in four salts with nearly degenerate d orbitals Fe's Mössbauer splittings were mostly 1.6 to 3 times too large."}, "notes": ["The gradients are for atoms at rest. Vzz is the tensor's principal value of largest size. A coupling is the size of eQVzz/h, for the isotope's tabulated quadrupole moment Q (Stone, IAEA, INDC(NDS)-0833, 2021). A site's number counts its element's sites in the structure's order.", "Spin–orbit coupling is left out, which can move the gradients at and beside Gd. In our tests it moved some heavy elements' by next to nothing, and Bi's in Bi₂Se₃ by over half.", "The gradient at Gd is less sure than the known error says: in our tests on three metals, Gd's was 0.4 to 1.6 times the measured one.", "The gradients are those of the magnetic state, whose order, uneven filling of the orbitals or slight distortion can give a site a gradient or an asymmetry that the structure's symmetry forbids. Where it makes a site's atoms differ, the largest is given. An NQR line leaves out the hyperfine field of that order, which would split it.", "The remaining notes are on the crystal's structure and ground state.", "The gap in r²SCAN+rVV10 is typically 20 to 30% too narrow, by our tests.", "r²SCAN+rVV10 can choose the wrong magnetic order, or give one to a crystal that really has none."], "caution": "Some of these results are doubtful; see the notes after them.", "structure": {"cell": {"a": 7.296, "b": 8.729, "c": 9.452, "alpha": 103.65, "beta": 102.86, "gamma": 107.56}, "sites": [["Ba", "2i", 0.1312, 0.4759, 0.2907], ["Ba", "2i", 0.1642, 0.9918, 0.2961], ["Gd", "2i", 0.4977, 0.2305, 0.9976], ["Al", "2i", 0.3034, 0.371, 0.6889], ["Se", "2i", -0.009, 0.2409, 0.4938], ["Se", "2i", 0.2018, 0.9102, 0.9452], ["Se", "2i", 0.2086, 0.4061, 0.9231], ["Se", "2i", 0.4804, 0.6478, 0.6861], ["Se", "2i", 0.4881, 0.1875, 0.6829]], "relaxed_in": "r²SCAN+rVV10", "starting_structure": "a guess, made by putting other elements into another crystal's structure, and relaxing or resizing it with learned potentials"}, "values": {"sites": {"Ba1": {"Vzz_1e21_V_per_m2": 3.98, "asymmetry": 0.9, "isotope": "137Ba", "quadrupole_coupling_size_MHz": 22.7, "highest_NQR_line_MHz": 12.8}, "Ba2": {"Vzz_1e21_V_per_m2": -7.29, "asymmetry": 0.66, "isotope": "137Ba", "quadrupole_coupling_size_MHz": 41.6, "highest_NQR_line_MHz": 22.2}, "Gd": {"Vzz_1e21_V_per_m2": 4.85, "asymmetry": 0.69, "isotope": "155Gd", "quadrupole_coupling_size_MHz": 149, "highest_NQR_line_MHz": 80.0}, "Al": {"Vzz_1e21_V_per_m2": 1.28, "asymmetry": 0.97, "isotope": "27Al", "quadrupole_coupling_size_MHz": 4.53, "highest_NQR_line_MHz": 1.21}, "Se1": {"Vzz_1e21_V_per_m2": 12.0, "asymmetry": 0.24}, "Se2": {"Vzz_1e21_V_per_m2": -3.3, "asymmetry": 0.39}, "Se3": {"Vzz_1e21_V_per_m2": 9.3, "asymmetry": 0.67}, "Se4": {"Vzz_1e21_V_per_m2": 12.6, "asymmetry": 0.06}, "Se5": {"Vzz_1e21_V_per_m2": 13.0, "asymmetry": 0.24}}}, "ground_state": {"method": "r²SCAN+rVV10", "program": "dft", "energy_above_hull_meV_per_atom": 0, "magnetic_order": "antiferromagnetic"}, "notes_on_the_results": {"notes": ["Where the asymmetry is near 1, Vzz's sign and axis say little."]}, "run_times": {"this_property": ["r²SCAN+rVV10 single point with electric field gradients, 2 runs (18 atoms, 80 k-points, spin-polarised): 8.2 to 9.1 min each on 16 vCPUs (Intel Xeon).", "r²SCAN+rVV10 single point (18 atoms, 80 k-points, spin-polarised): 13 min on 16 vCPUs (Intel Xeon).", "Together these used 8.1 vCPU-hours."]}}